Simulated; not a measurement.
{"formula": "Ag3Br4", "space_group": "I4_1/amd", "property": "relaxed structure and formation energy", "method": {"name": "r²SCAN+rVV10", "program": "dft", "known_error": "On compounds with a large volume per atom in our tests, it missed measured formation enthalpies by 0.06 eV per atom and volumes by 1.7% on average. Its competing phases and elements may have used any of our builds. Put on one zero, their energies agreed within 0.13 meV per atom in nine of ten, but about one magnetic run in fifty ended in another state."}, "notes": ["The hull is built from a list of measured and predicted phases of these elements, in the same method. Most of those were relaxed by a learned potential and then loosely by DFT, which in a few left the potential's cell as it was.", "In our tests the cohesive energies of 22 transition metals missed by 0.4 eV per atom on average, and a compound carries its elements' errors in proportion.", "The states at the Fermi level are averaged over about 0.1 eV.", "A label such as Ag1 counts that element's sites, in the structure's order.", "The formation energy is relative to fcc Ag and solid Br₂."], "caution": "Some of these results are doubtful; see the notes after them.", "structure": {"origin_choice": 2, "cell": {"a": 7.735, "c": 12.714}, "sites": [["Ag", "4a", 0, 0.75, 0.125], ["Ag", "8d", 0, 0, 0.5], ["Br", "16h", 0, 0.0069, 0.2608]], "relaxed_in": "r²SCAN+rVV10", "before_relaxation": {"source": "a calculated one from the Open Quantum Materials Database", "space_group": "Imma", "cell": {"a": 7.789, "b": 7.95, "c": 12.925}, "sites": [["Ag", "4a", 0, 0, 0], ["Ag", "4c", 0.25, 0.25, 0.25], ["Ag", "4e", 0, 0.25, 0.6261], ["Br", "8h", 0, 0.0121, 0.2437], ["Br", "8i", 0.2383, 0.25, 0.0073]]}}, "values": {"formation_energy_eV_per_atom": -0.365, "energy_above_hull_meV_per_atom": 32, "cohesive_energy_eV_per_atom": 2.57, "band_gap_eV": 0.0, "states_at_fermi_level_per_eV_per_atom": 0.73, "unenhanced_sommerfeld_coefficient_mJ_per_K2_per_mol_of_atoms": 1.71, "density_g_per_cm3": 5.62, "volume_Å3_per_atom": 27.17, "magnetic_order": "none", "dimensions_of_bonding": 3, "is_polar": false, "nearest_neighbours_Å": {"Ag–Br": 2.63}, "neighbours": {"Ag1": "4 Br at 2.63 Å [AgBr₄ tetrahedron, angles 98 to 115°]", "Ag2": "6 Br (4 at 2.70 and 2 at 3.04 Å) [AgBr₆ octahedron, uneven bonds, angles 86 to 94°]", "Br": "4 Ag (1 at 2.63, 2 at 2.70 and 1 at 3.04 Å)"}, "shortest_distances_of_other_pairs_Å": {"Ag–Ag": 3.87}, "lowest_mixture_of_other_formulas": [{"formula": "Ag5Br6", "space_group": "C2/m", "share_of_atoms": 0.524, "formation_energy_eV_per_atom": -0.418, "structure_is_from": "Alexandria"}, {"formula": "Ag2Br3", "space_group": "C2/m", "share_of_atoms": 0.476, "formation_energy_eV_per_atom": -0.368, "structure_is_from": "Alexandria"}], "energy_above_that_mixture_meV_per_atom": 28}, "notes_on_the_results": {"notes": ["DFT reaches this structure both by itself and after a learned potential has taken the relaxation's first steps. No distortion of lower symmetry was looked for, except any that an order of spins or orbitals brings, so the crystal may be unstable against one.", "The crystal's relaxation began in space group Imma with 14 atoms in the primitive cell, and ended within 0.03 Å of the higher symmetry of space group I4_1/amd.", "Through its 4 Br, Ag1 shares corners with 12 Ag (Ag–Br–Ag 119 to 130°). Through its 6 Br, Ag2 shares edges with 6 Ag, and corners with 6 Ag (Ag–Br–Ag 119 to 130°).", "The crystal lies 32 meV per atom above another structure of this formula, one built by analogy with a form of Ag₃Br₂F₂, in space group C2/m. That structure has a formation energy of −0.397 eV per atom and 24.9 Å³ per atom, and is listed with 7 atoms in its primitive cell. On its own mesh of k-points, that structure's gap is zero in r²SCAN+rVV10.", "The relaxed crystal is itself among the listed phases, one from OQMD.", "Weak moments appear on a coarse mesh of k-points, but not on the finest.", "By the formula's charges, there are holes on its Ag or its anions, which r²SCAN+rVV10 may spread too far. So the real crystal may have moments or a gap, as most other salts with such holes do in our calculations."]}, "run_times": {"relaxation_and_ground_state": ["The learned potential PET-MAD, first guess at the structure, which DFT may not use (14 atoms): 14 s on 4 vCPUs (AMD EPYC).", "r²SCAN+rVV10 single point, 3 runs (14 atoms): from 15 s (72 k-points, light settings) to 27 s (3×3×3 k-mesh, spin-polarised) on 4 vCPUs, summing to 60 s.", "r²SCAN+rVV10 single point, 15 runs (spin-polarised, light settings): from 5 s (14 atoms, 72 k-points) to 1.9 min (28 atoms, 36 k-points) on 16 vCPUs, summing to 6.1 min.", "r²SCAN+rVV10 relaxation, 5 runs (14 atoms): from 11 s (48 k-points, 5 steps) to 69 s (245 k-points, spin-polarised, 3 steps) on 16 vCPUs (AMD EPYC), summing to 2.9 min.", "r²SCAN+rVV10 single point with band energies (14 atoms, 5×5×5 k-mesh, bands at 102 k-points): 12 s on 16 vCPUs (AMD EPYC).", "Together these used 2.5 vCPU-hours."]}}